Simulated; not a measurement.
{"formula": "Na3AcNp2Te6", "space_group": "C2/m", "property": "electric field gradients and quadrupole couplings", "method": {"name": "r²SCAN+rVV10", "program": "dft", "known_error": "In our tests on 74 crystals, none a known magnet or with a U, 83 quadrupole couplings lay typically 10% from the measured ones, but small ones can be far off, and in four salts with nearly degenerate d orbitals Fe's Mössbauer splittings were mostly 1.6 to 3 times too large."}, "notes": ["The gradients are for atoms at rest. Vzz is the tensor's principal value of largest size. A coupling is the size of eQVzz/h, for the isotope's tabulated quadrupole moment Q (Stone, IAEA, INDC(NDS)-0833, 2021). A site's number counts its element's sites in the structure's order.", "Spin–orbit coupling is left out, which can move the gradients at and beside Np and Te. In our tests it moved some heavy elements' by next to nothing, and Bi's in Bi₂Se₃ by over half.", "We haven't compared a gradient at Ac with measurement, so the known error doesn't cover it.", "The gradients are those of the magnetic state, whose order, uneven filling of the orbitals or slight distortion can give a site a gradient or an asymmetry that the structure's symmetry forbids. Where it makes a site's atoms differ, the largest is given. An NQR line leaves out the hyperfine field of that order, which would split it.", "The remaining notes are on the crystal's structure and ground state.", "A partly filled 5f shell has several states in r²SCAN, and a calculation can end in one that is up to 0.1 eV per atom above the lowest, with another gap and another ranking of the magnetic orders.", "The ground state's moments on neptunium are the spins alone, without the orbital moments that spin–orbit coupling brings. The real moments on neptunium, and their order, may be quite different, or they may vanish.", "With moments on an open 5f shell, the gap in r²SCAN+rVV10 was typically one to two thirds of HSE06's in our tests, both without spin–orbit coupling, which may narrow them.", "With spin–orbit coupling a gap in r²SCAN+rVV10 is usually too narrow, so it needn't be nearer the real one than the gap without.", "r²SCAN+rVV10 can choose the wrong magnetic order, or give one to a crystal that really has none."], "caution": "The crystal's structure or ground state is in some doubt; see the notes after the results.", "values": {"sites": {"Na1": {"Vzz_1e21_V_per_m2": -0.29, "asymmetry": 0.18, "Vzz_axis": "towards a neighbouring Te", "isotope": "23Na", "quadrupole_coupling_size_MHz": 0.74, "highest_NQR_line_MHz": 0.372}, "Na2": {"Vzz_1e21_V_per_m2": 0.137, "asymmetry": 0.13, "Vzz_axis": "towards a neighbouring Te", "isotope": "23Na", "quadrupole_coupling_size_MHz": 0.346, "highest_NQR_line_MHz": 0.173}, "Ac": {"Vzz_1e21_V_per_m2": 5.45, "asymmetry": 0.22}, "Np": {"Vzz_1e21_V_per_m2": null}, "Te1": {"Vzz_1e21_V_per_m2": -2.6, "asymmetry": 0.4}, "Te2": {"Vzz_1e21_V_per_m2": -1.69, "asymmetry": 0.65}}}, "structure": {"cell": {"a": 7.953, "b": 13.807, "c": 7.882, "beta": 109.81}, "sites": [["Na", "2a", 0, 0, 0], ["Na", "4g", 0, 0.3364, 0], ["Ac", "2d", 0, 0.5, 0.5], ["Np", "4h", 0, 0.1672, 0.5], ["Te", "4i", 0.236, 0, 0.7456], ["Te", "8j", 0.2452, 0.1726, 0.2548]], "relaxed_in": "r²SCAN+rVV10", "starting_structure": "a calculated one from the Alexandria database"}, "ground_state": {"method": "r²SCAN+rVV10", "program": "dft", "energy_above_hull_meV_per_atom": 3, "magnetic_order": "ferromagnetic", "kind_of_order_is_decided_in_this_method": false}, "notes_on_the_results": {"notes": ["In 10²¹ V/m², Vzz comes out as +2.68 (asymmetry 0.56) at Np. That isn't given as a value, since the f shell may be partly filled, and this calculation can't be relied on for which of its orbitals are filled.", "The remaining notes are on the crystal's structure and ground state.", "The magnetic order is undecided, since the states that were compared may fill their orbitals differently."]}, "run_times": {"this_property": ["r²SCAN+rVV10 single point with electric field gradients, 2 runs (12 atoms, 96 k-points, spin-polarised): 76 s to 12 min each on 16 vCPUs (Intel Xeon)."]}}